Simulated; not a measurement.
{"formula": "C15H8F2O", "space_group": "Pmn2_1", "property": "spin–orbit splittings at the band edges", "method": {"name": "r²SCAN with spin–orbit coupling", "program": "dft", "known_error": "In our tests on 11 semiconductors with no atom heavier than tellurium, r²SCAN's split-off energies were typically 5% under the measured ones (in Carrier and Wei, arXiv:cond-mat/0403409), while its gaps are usually too narrow, and its spin splittings have had only one test against measurement (Sakano et al., arXiv:1205.3005)."}, "notes": ["The bands, and so the gap, were made self-consistent with spin–orbit coupling, with no atom moved.", "Coordinates of k are in the reciprocal axes of the conventional cell.", "The remaining notes are on the crystal's structure and ground state.", "In a crystal of molecules, the gap in r²SCAN+rVV10 was typically 35 to 45% narrower than by G₀W₀ in our tests."], "values": {"r²SCAN_gap_without_the_coupling_eV": 2.74, "r²SCAN_gap_with_the_coupling_eV": 2.74, "valence_top_at": "near k = (0, 0.03, 0.46)", "conduction_bottom_at": "zone-boundary point k = (0.5, 0.5, 0.5)", "valence_spin_splitting_meV": 0, "conduction_spin_splitting_meV": 0}, "structure": {"cell": {"a": 24.666, "b": 3.718, "c": 5.974}, "sites": [["C", "2a", 0, 0.1374, 0], ["C", "4b", 0.0278, 0.9868, 0.1842], ["C", "4b", 0.0781, 0.8879, 0.2871], ["C", "4b", 0.0807, 0.7297, 0.4997], ["C", "4b", 0.1262, 0.9531, 0.168], ["C", "4b", 0.1305, 0.6371, 0.5904], ["C", "4b", 0.1769, 0.7031, 0.4668], ["C", "4b", 0.1761, 0.8604, 0.2567], ["H", "4b", 0.0443, 0.6752, 0.5944], ["H", "4b", 0.1236, 0.0764, 0.0041], ["H", "4b", 0.1335, 0.5123, 0.7536], ["H", "4b", 0.2136, 0.9076, 0.1675], ["O", "2a", 0, 0.2857, 0.817], ["F", "4b", 0.2251, 0.6077, 0.5549]], "relaxed_in": "r²SCAN+rVV10", "starting_structure": "a measured one from the Crystallography Open Database"}, "ground_state": {"method": "r²SCAN+rVV10", "program": "dft", "energy_above_hull_meV_per_atom": 326, "magnetic_order": "none"}, "notes_on_the_results": {"notes": ["Without the coupling, neither edge is a threefold level that lies clear of the other bands, so no split-off energy is given.", "Spins at the valence edge: the band's two branches lie within 1 meV of each other. At the zone-boundary point k = (0, 0, 0.5) the level is fourfold, or nearly, so no one linear coefficient describes it.", "Spins at the conduction edge: the band's two branches lie within 1 meV of each other. At the zone-boundary point k = (0.5, 0.5, 0.5) the level is fourfold, or nearly, so no one linear coefficient describes it."]}, "run_times": {"this_property": ["r²SCAN single point (52 atoms, 20 k-points): 22 s on 4 vCPUs (AMD EPYC).", "r²SCAN single point (52 atoms, 80 k-points): 17 s on 16 vCPUs (AMD EPYC).", "r²SCAN single point with band energies, 2 runs (52 atoms, 20 k-points): 21 s (bands at 53 k-points) and 21 s (bands at 33 k-points) on 16 vCPUs (AMD EPYC).", "r²SCAN+SOC single point with band energies (52 atoms, 20 k-points, with a search for the band edges over many further k-points): 1.9 min on 16 vCPUs (AMD EPYC).", "Together these used 48 vCPU-minutes."]}}